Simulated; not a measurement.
{"formula": "Cs3LiU2Se6", "space_group": "C2/m", "property": "band gap", "method": {"name": "HSE06, without phonons or spin–orbit coupling", "program": "dft", "known_error": "We have no test on such magnets, and in our tests on four magnetic dioxides of actinides HSE06 missed the measured gap by 0.3 eV on average."}, "notes": ["HSE06 with spin–orbit coupling isn't set up here for magnets.", "Spin–orbit coupling, which is left out, splits a partly filled f shell, and may change this gap markedly.", "The remaining notes are on the crystal's structure and ground state.", "A partly filled 5f shell has several states in r²SCAN, and a calculation can end in one that is up to 0.1 eV per atom above the lowest, with another gap and another ranking of the magnetic orders.", "The ground state's moments on uranium are the spins alone, without the orbital moments that spin–orbit coupling brings. The real moments on uranium, and their order, may be quite different, or they may vanish.", "r²SCAN puts the filled 5f levels of uranium too high and the empty ones too low, which can close a gap, and then makes its magnetic order unreliable.", "The ground state's two gaps alone don't show whether spin–orbit coupling has inverted the bands.", "r²SCAN+rVV10 can give a metal moments that are too large, or that the real one lacks, and can choose the wrong order."], "caution": "Some of these results are doubtful; see the notes after them.", "structure": {"cell": {"a": 7.334, "b": 12.727, "c": 8.623, "beta": 106.22}, "sites": [["Cs", "2a", 0, 0, 0], ["Cs", "4g", 0, 0.3424, 0], ["Li", "2d", 0, 0.5, 0.5], ["U", "4h", 0, 0.167, 0.5], ["Se", "4i", 0.2152, 0, 0.6813], ["Se", "8j", 0.2368, 0.3249, 0.6881]], "relaxed_in": "r²SCAN+rVV10", "starting_structure": "a calculated one from the Alexandria database"}, "values": {"band_gap_eV": 2.13, "gap_type": "direct", "valence_top_at": "Γ", "conduction_bottom_at": "Γ", "least_direct_gap_eV": 2.13, "band_gap_with_spin_orbit_eV": null}, "ground_state": {"method": "r²SCAN+rVV10", "program": "dft", "energy_above_hull_meV_per_atom": 11, "band_gap_eV": 0.0, "band_gap_with_spin_orbit_eV": 0.1, "magnetic_order": "ferromagnetic", "kind_of_order_is_decided_in_this_method": false}, "notes_on_the_results": {"notes": ["Both edges belong to the majority spin.", "HSE06's state is the lower of two that were found with the d or f orbitals filled differently, by 53 meV per atom.", "The structure was relaxed as a metal's, since r²SCAN+rVV10 leaves it no gap.", "The remaining notes are on the crystal's structure and ground state.", "The magnetic order is undecided, since the states that were compared may fill their orbitals differently.", "The gap depends on the magnetic order: on the k-points of the final runs in r²SCAN+rVV10, an order with opposed spins at +15.2 meV per U has a gap of about 0.4 eV, where the given order has none.", "The ground state's bands, in r²SCAN+rVV10, touch or overlap only slightly, and that functional can close a real gap."]}, "run_times": {"this_property": ["HSE06 single point with band energies (12 atoms, 45 k-points, bands at 11 k-points, spin-polarised): 25 min on 16 vCPUs (Intel Xeon).", "HSE06 single point with band energies (12 atoms, 45 k-points, bands at 11 k-points, spin-polarised): 34 min on 32 vCPUs (Intel Xeon).", "PBEsol+U single point, 2 runs (12 atoms, 8 k-points, spin-polarised): 13 s to 3.1 min each on 4 vCPUs (Intel Xeon).", "PBEsol+U search for the lowest filling of the orbitals (12 atoms, 8 k-points, spin-polarised, light settings): 4.4 min on 4 vCPUs (Intel Xeon).", "Together these used 25 vCPU-hours."]}}